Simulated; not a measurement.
{"formula": "Ba2OsOF6", "space_group": "Cc", "property": "magnetic ground state among collinear orders", "method": {"name": "r²SCAN", "program": "dft", "known_error": "On insulators without a U in our tests, it told rightly whether a magnet has a net moment or is an antiferromagnet in 124 of 135, missed measured ordered moments by 0.4 μB on average, and gave an order to 9 of 22 that really have none. Its competing phases and elements may have used any of our builds. Put on one zero, their energies agreed within 0.13 meV per atom in nine of ten, but about one magnetic run in fifty ended in another state."}, "notes": ["The moments are spins alone, and a site's is that within a sphere whose radius is about 0.4 of its atom's shortest bond. That holds only a third to three quarters of a 4d or 5d ion's spin."], "caution": "Some of these results are doubtful; see the notes after them.", "values": {"magnetic_order": "antiferromagnetic", "kind_of_order_is_decided_in_this_method": true, "net_moment_μB_per_formula_unit": 0.0, "site_moments_μB": {"Os": [0.53, -0.53]}, "list_of_orders": [{"order": "the ground state's order (spins opposed in all of the Os–Os pairs at 3.62 Å and all at 6.55 Å)", "energy_meV_per_magnetic_atom": -108}, {"order": "spins opposed in all of the Os–Os pairs at 3.62 Å and none at 6.55 Å", "energy_meV_per_magnetic_atom": -108}, {"order": "spins opposed in none of the Os–Os pairs at 3.62 Å and all at 6.55 Å (0.2 μB on Os)", "energy_meV_per_magnetic_atom": 0.0}, {"order": "parallel spins (0.2 μB on Os)", "energy_meV_per_magnetic_atom": 0}]}, "structure": {"cell": {"a": 11.538, "b": 9.294, "c": 7.234, "beta": 126.07}, "sites": [["Ba", "4a", 0, 0.1198, 0], ["Ba", "4a", 0.2024, 0.3309, 0.6558], ["Os", "4a", 0.3738, 0.0025, 0.5378], ["O", "4a", 0.3714, 0.0422, 0.7862], ["F", "4a", -0.0002, 0.1519, 0.3681], ["F", "4a", 0.0669, 0.4061, 0.1855], ["F", "4a", 0.1782, 0.0908, 0.8731], ["F", "4a", 0.2761, 0.1925, 0.3877], ["F", "4a", 0.3186, 0.4607, 0.0502], ["F", "4a", 0.4746, 0.1811, 0.1931]], "relaxed_in": "r²SCAN", "starting_structure": "a guess, made by putting other elements into another crystal's structure, and relaxing or resizing it with learned potentials"}, "ground_state": {"method": "r²SCAN", "program": "dft", "energy_above_hull_meV_per_atom": 0}, "notes_on_the_results": {"notes": ["By their coarse meshes of k-points, the list's energies can be several meV off.", "Spins are opposed in all of the Os–Os pairs at 3.62 Å. The spins form alternating (001) layers, 2.9 Å apart. The pairs that O bridges at over 140° are Os–O–Os at 3.62 Å (155°), all opposed.", "This is the lowest state found from 16 collinear starts. The list's distances and energies, per Os, are from rougher runs with fewer k-points, on one structure close to the final one. With the two compared states relaxed and with the full k-points, this state lies 79 meV per Os below the state without moments. In the list, the state at 0 is a metal.", "Its bands and formation energy have no values with spin–orbit coupling, since the further runs for that didn't find the crystal's gap again, even without the coupling.", "The sizes of their spin moments in μB with the coupling, and in brackets without it, are: Os 0.40 (0.47).", "Without a U, the gap in r²SCAN of a compound with moments on an open d shell can be several times too narrow.", "The ground state leaves out spin–orbit coupling, which is strong on Os, and can change or remove the moments, and with them the order and any gap.", "By the formula's charges, its Os has four 5d electrons, and in an octahedron spin–orbit coupling usually leaves such an ion with no moment (J = 0). So the real crystal may well have no moments on Os, and no order of them. In our tests K₂OsBr₆ and Ba₂YIrO₆ kept their moments even with the coupling, though both are really non-magnetic (Warzanowski et al., doi:10.1103/PhysRevB.108.125120, 2023; and Hammerath et al., arXiv:1707.06027, 2017)."]}}